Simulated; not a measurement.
{"formula": "K3NaHf2Se6", "space_group": "C2/m", "property": "refractive index and optical absorption", "method": {"name": "r²SCAN+rVV10 by independent particles, moved to HSE06's gap, without excitons, local fields, phonons or spin–orbit coupling", "program": "dft", "known_error": "In our tests on 54 crystals with direct gaps over 1.2 eV, it missed the refractive index measured below the gap by 3% on average, while Abbe numbers were about a quarter too high, and absorption near the edge was often only half the measured."}, "notes": ["The onsets share the error of HSE06's gap. In our tests on 150 semiconductors to which it gave 1 to 4 eV, HSE06 missed the measured gap by 0.3 eV on average, and was up to about 1 eV too narrow in ionic ones.", "Coordinates of k are in the reciprocal axes of the conventional cell.", "The remaining notes are on the crystal's structure and ground state.", "The gap in r²SCAN+rVV10 is typically 20 to 30% too narrow, by our tests.", "With spin–orbit coupling a gap in r²SCAN+rVV10 is usually too narrow, so it needn't be nearer the real one than the gap without."], "caution": "Some of these results are doubtful; see the notes after them.", "structure": {"cell": {"a": 6.997, "b": 12.127, "c": 7.838, "beta": 107.31}, "sites": [["K", "2a", 0, 0, 0], ["K", "4g", 0, 0.3445, 0], ["Na", "2d", 0, 0.5, 0.5], ["Hf", "4h", 0, 0.1681, 0.5], ["Se", "4i", 0.2051, 0, 0.6969], ["Se", "8j", 0.251, 0.1813, 0.2977]], "relaxed_in": "r²SCAN+rVV10", "starting_structure": "a calculated one from the Open Quantum Materials Database"}, "values": {"refractive_index_at_long_wavelengths": 2.42, "electronic_permittivity": 5.85, "refractive_index_at_589_nm": 2.65, "refractive_index_at_589_nm_by_polarisation": {"perpendicular to the ab plane": 2.49, "along b": 2.71, "along a": 2.74}, "birefringence_at_long_wavelengths": 0.15, "birefringence_at_589_nm": 0.25, "abbe_number": 6.7, "onset_of_direct_absorption_at_1_per_μm_eV": 3.01, "onset_above_band_gap_eV": 0.42, "onset_of_direct_absorption_at_10_per_μm_eV": 3.08, "direct_absorption_at_589_nm_per_μm": 0, "efficiency_of_an_ideal_solar_cell_0.5_μm_thick_by_direct_absorption_percent": 4.0}, "ground_state": {"method": "r²SCAN+rVV10", "program": "dft", "energy_above_hull_meV_per_atom": 0, "magnetic_order": "none"}, "notes_on_the_results": {"notes": ["Every transition is moved up by 0.50 eV, which makes the least direct gap 2.85 eV, as in HSE06. The band gap in HSE06 is 2.59 eV, and without phonons nothing is absorbed between the two.", "The transition across r²SCAN+rVV10's least direct gap, at the zone-boundary point k = (0, 1, 0), is forbidden or nearly so: its Kane energy 2|p|²/m is under 0.01 eV. The first transition at that point whose mean Kane energy is 1 eV or more lies 0.23 eV higher.", "Some polarisation reaches 1 per μm at 3.00 eV, and at 3.11 eV all of them do, a spread of 0.11 eV. The first polarisation lies along a and the last perpendicular to the ab plane, 89° apart.", "Up to 10 eV, the mean ε₂, smoothed by 0.1 eV, has peaks of 6.8 at 3.3 eV, 8.9 at 3.8 eV, 6.5 at 6.1 eV and 6.0 at 7.9 eV.", "Sunlight (AM1.5G) offers 5.1 mA/cm² above the band gap of 2.59 eV, of which a film 500 nm thick on a mirror, with no reflection at its front, absorbs 1.9 by direct transitions. With only the radiative loss of a perfect absorber with that gap, a film's efficiency would be 4.0%.", "Spin–orbit coupling, which is left out, narrows the least direct gap by 0.05 eV, and may move the onsets by as much."]}, "run_times": {"this_property": ["HSE06 single point with band energies (12 atoms, 30 k-points, bands at 6 k-points): 44 s on 16 vCPUs (Intel Xeon).", "r²SCAN+rVV10 single point with independent-particle optics (12 atoms, 4×4×4 k-mesh, 160 bands, k·p interpolation between the k-points): 78 s on 4 vCPUs (Intel Xeon).", "r²SCAN+rVV10 single point with independent-particle optics (12 atoms, 4×4×4 k-mesh, 1 k-point for the optics, 32 empty bands): 69 s on 4 vCPUs (Intel Xeon).", "Together these used 22 vCPU-minutes."]}}